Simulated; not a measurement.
{"formula": "Sr6Au3N", "space_group": "P2_1/c", "property": "relaxed structure and formation energy", "method": {"name": "r²SCAN", "program": "dft", "known_error": "On alloys and other crystals with few anions or none in our tests, it missed measured formation enthalpies by 0.05 eV per atom and volumes by 1.5% on average. Its competing phases and elements may have used any of our builds. Put on one zero, their energies agreed within 0.13 meV per atom in nine of ten, but about one magnetic run in fifty ended in another state."}, "notes": ["A learned potential took the relaxation's first steps, and DFT finished it. No distortion of lower symmetry was looked for, except any that an order of spins or orbitals brings, so the crystal may be unstable against one.", "The values with spin–orbit coupling rest on a further run, with no atom moved. All the others leave it out.", "The hull is built from a list of measured and predicted phases of these elements, in the same method. Most of those were relaxed by a learned potential and then loosely by DFT, which in a few left the potential's cell as it was.", "In our tests the cohesive energies of 22 transition metals missed by 0.4 eV per atom on average, and a compound carries its elements' errors in proportion.", "The states at the Fermi level are averaged over about 0.1 eV.", "A label such as Sr1 counts that element's sites, in the structure's order.", "The formation energy is relative to fcc Sr (ferromagnetic in r²SCAN, unlike the real metal; the moments lower that metal by about 8 meV per Sr atom), fcc Au and N₂ molecules.", "Our list of phases has no other structure of this formula, so none was compared."], "structure": {"cell": {"a": 7.327, "b": 8.023, "c": 12.793, "beta": 123.48}, "sites": [["Sr", "4e", 0.1477, 0.1667, 0.4424], ["Sr", "4e", 0.2806, 0.7104, 0.4375], ["Sr", "4e", 0.3998, 0.0369, 0.2721], ["Au", "2a", 0, 0, 0], ["Au", "4e", 0.2016, 0.0993, 0.7442], ["N", "2d", 0.5, 0, 0.5]], "relaxed_in": "r²SCAN", "before_relaxation": {"source": "a calculated one from the Alexandria database", "space_group": "P2_1/c", "cell": {"a": 7.385, "b": 8.105, "c": 12.801, "beta": 123.06}, "sites": [["Sr", "4e", 0.1485, 0.1654, 0.4438], ["Sr", "4e", 0.282, 0.71, 0.4367], ["Sr", "4e", 0.4015, 0.0374, 0.2718], ["Au", "2a", 0, 0, 0], ["Au", "4e", 0.1994, 0.1006, 0.7425], ["N", "2d", 0.5, 0, 0.5]]}}, "values": {"formation_energy_eV_per_atom": -0.669, "energy_above_hull_meV_per_atom": 47, "cohesive_energy_eV_per_atom": 3.25, "band_gap_eV": 0.0, "states_at_fermi_level_per_eV_per_atom": 0.43, "unenhanced_sommerfeld_coefficient_mJ_per_K2_per_mol_of_atoms": 1.01, "density_g_per_cm3": 5.99, "volume_Å3_per_atom": 31.36, "magnetic_order": "none", "formation_energy_with_spin_orbit_eV_per_atom": -0.669, "band_gap_with_spin_orbit_eV": 0.0, "states_at_fermi_level_with_spin_orbit_per_eV_per_atom": 0.45, "dimensions_of_bonding": 3, "is_polar": false, "nearest_neighbours_Å": {"Sr–N": 2.6, "Sr–Au": 3.09}, "neighbours": {"Sr1": "1 N at 2.63 Å, 4 Au at 3.12 to 3.70 Å and 4 Sr at 3.69 to 3.80 Å", "Sr2": "1 N at 2.68 Å, 4 Au (3 at 3.09 to 3.34 and 1 at 3.84 Å) and 4 Sr (2 at 3.71, 1 at 3.76 and 1 at 3.80 Å)", "Sr3": "1 N at 2.60 Å and 3 Au (1 at 3.09, 1 at 3.19 and 1 at 3.23 Å)", "Au1": "6 Sr (4 at 3.09 and 2 at 3.12 Å) [octahedron, angles 87 to 93°]", "Au2": "8 Sr at 3.17 to 3.84 Å", "N": "6 Sr (2 at 2.60, 2 at 2.63 and 2 at 2.68 Å) [NSr₆ octahedron]"}, "lowest_mixture_of_other_formulas": [{"formula": "Sr5Au4", "space_group": "Pnma", "share_of_atoms": 0.45, "formation_energy_eV_per_atom": -0.751, "structure_is_by_analogy": true}, {"formula": "Sr2N", "space_group": "R-3m", "share_of_atoms": 0.3, "formation_energy_eV_per_atom": -0.683, "structure_is_from": "the Materials Project"}, {"formula": "Sr3Au2", "space_group": "R-3", "share_of_atoms": 0.25, "formation_energy_eV_per_atom": -0.693, "structure_is_from": "the Materials Project"}], "energy_above_that_mixture_meV_per_atom": 47}, "notes_on_the_results": {"notes": ["No lower state came from starting with parallel spins."]}, "run_times": {"relaxation_and_ground_state": ["The learned potential PET-MAD, first guess at the structure, which DFT may not use (20 atoms): 16 s on 4 vCPUs (AMD EPYC).", "r²SCAN single point, 5 runs (20 atoms): from 15 s (60 k-points, light settings) to 66 s (60 k-points, spin-polarised, light settings) on 16 vCPUs (Intel Xeon), summing to 3.1 min.", "r²SCAN relaxation (20 atoms, 72 k-points, 5 steps): 61 s on 16 vCPUs (Intel Xeon).", "r²SCAN single point with band energies (20 atoms, 72 k-points, bands at 136 k-points): 50 s on 16 vCPUs (Intel Xeon).", "r²SCAN single point with density of states (20 atoms, 36 k-points, 288-point k-mesh for the density of states): 38 s on 16 vCPUs (Intel Xeon).", "r²SCAN+SOC single point with density of states (20 atoms, 36 k-points, 288-point k-mesh for the density of states): 2.2 min on 16 vCPUs (Intel Xeon).", "Together these used 2.1 vCPU-hours."]}}